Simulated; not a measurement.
{"title": "On bare wurtzite ZnO(10-10), one Zn atom takes 2 acac", "sort": "removal by an acid", "process": "A model of a step in thermal atomic layer etching. Materials and reagents are varied systematically, so this pair needn't be a known or workable etch.", "surface": "bare wurtzite ZnO(10-10). The reacting atom is one of the top Zn atoms, chosen for its low coordination. It starts with 3 O as neighbours.", "notation": "Each energy is that of its equation's right side less the left, so it's negative where energy is released. What isn't in square brackets is a gas. acac is acetylacetonate.", "series": [{"series": "On oxides, a metal atom takes 2 acac", "what_changes": "the surface", "here": "bare wurtzite ZnO(10-10)"}, {"series": "On bare wurtzite ZnO(10-10), one Zn atom takes 2 of an anionic ligand", "what_changes": "the ligand", "here": "acac"}, {"series": "On bare wurtzite ZnO(10-10), one Zn atom takes one acac after another", "what_changes": "their number", "here": 2}, {"series": "On oxides, a metal atom takes as many acac as its valence", "what_changes": "the surface", "here": "bare wurtzite ZnO(10-10)"}], "method": {"slab": "The slab was cut from the bulk crystal, with 4 bilayers, of which the lowest 2 are held. Its back is bare and relaxed. For this record DFT relaxed all but the 64 held atoms of the slab's 128 (Zn₆₄O₆₄), in a periodic cell of 12.23 by 12.23 Å at 116° (1.34 nm²) that is 30 Å high.", "dft": "Plane-wave PAW DFT in our DFT code, with a cutoff of 570 eV (around which the plane waves fade out), the Γ point alone, Gaussian smearing of 0.02 eV and a dipole correction. Each gas is one molecule in a box, at the same cutoff. Structures were converged on r²SCAN+rVV10's own forces, to 0.03 eV/Å unless a doubt says otherwise, by our optimiser, in which a learned potential only chooses the next point. Each energy is then a single point with a search for lower electronic states, magnetic ones included. The values in HSE06-D3(BJ), rev-vdW-DF2, RPBE and ωB97M-V are such single points on r²SCAN+rVV10's structures, and not those methods' own minima or saddles. RPBE has no dispersion term, so can put a state that dispersion binds, as it does a large adsorbed molecule, far too high.", "search": "Each changed surface was searched with the potential PET-MAD-S 1.6, learned from r²SCAN without spin, with D3(BJ) added, in 432 to 480 relaxations from random starts, short hot dynamics, ligands placed anew, hops of anions and hops of protons. Only forms in which every ligand is whole and bonded to the reacting atom, and no other metal atom has moved by over 1.6 Å, were counted. Those counts include a deeper search, from new starts and with more moves of anions, for the surface with 1 acac on its Zn atom and 1 H on its O atoms, the surface with 2 acac on its Zn atom and 2 H on its O atoms and the surface without its Zn atom and with 2 H in its place. The vacancy was also searched without the limit on moves, which gained 0.1 eV at most. Molecules' shapes and spins were searched with the learned potential OrbMol-v2. DFT relaxed the lowest one or few of each, and its own lowest is given. A lower form may exist.", "crystal": "The bulk crystal is ZnO in the space group P6_3mc, relaxed in r²SCAN+rVV10, with a 7×7×4 mesh of k-points."}, "known_errors": ["This sort missed our check against whether acetylacetone etches oxide powders continuously, a little or not at all, which tests only an order. Over 9 cases, the energy of an atom's whole removal from one flat face in r²SCAN+rVV10 put 7 of 20 like pairs (35%) in the measured order, where the mark was 75% and chance gives 50%. So these energies alone don't tell which oxides an acid etches. No other acid was tested. Split afterwards, 4 of 6 pairs of one valence were right, but only 3 of the other 14. The likely reason is that these energies lack the entropy of the gas that is used up, and so favour a metal that takes more ligands.", "A search with twice the effort and another seed led DFT to a form of one of the changed surfaces over 0.1 eV lower in 11 of 46 repeated cases (by up to 1.33 eV). Those repeats were made without any deeper search. On halides, slabs with 1.5 to 2.1 times the atoms changed 12 cases' energies by 0.076 eV on average (2.1% of their mean size), and by at most 0.22. VASP, on the same structures and where it found the same total moments, changed 26 cases' energies by 0.035 eV on average (1.3% of their mean size), and by at most 0.18. A finer k-mesh changed 24 cases' energies by 0.007 eV on average (0.2% of their mean size), and by at most 0.08.", "With two or more ligands on the atom, one search alone can miss a far lower form. ", "Molecules and crystals passed our check of the changes between like cases, against measured or tabulated enthalpies, which include the vibrations that these energies lack. r²SCAN+rVV10's mean errors, with their shares of the enthalpies' mean size, were 0.17 eV (5%) for 19 sublimations of halides, 0.10 eV (9%) for 13 gaseous dimers and adducts, 0.31 eV (33%) for 9 gas reactions that each exchange two to four F for Cl (half of it from InF₃ alone) and 0.33 eV (35%) for 4 reactions that form gaseous acetylacetonates. In the first two groups its values mostly lie above the enthalpies. On r²SCAN+rVV10's structures the four shares were 4, 8, 50 and 52% in HSE06-D3(BJ); 11, 10, 39 and 46% in rev-vdW-DF2; 43, 42, 41 and 53% in RPBE; 4, 5, 35 and 24% in ωB97M-V.", "Energies are electronic ones, extrapolated to no smearing, with no zero-point, thermal or entropy terms and no spin–orbit coupling. They hold for this slab and coverage, and the slab's size wasn't varied for this case.", "These are differences between minima. No barrier was calculated, nor any decomposition of the ligands, and each gas is the one written molecule, though some would condense or form larger ones."], "doubts": ["Some of these results are doubtful; see the notes after them."], "values": [{"quantity": "energy to take up the last ligand from its acid", "definition": "[the surface with 1 acac on its Zn atom and 1 H on its O atoms] + Hacac → [the surface with 2 acac on its Zn atom and 2 H on its O atoms]", "eV": {"r²SCAN+rVV10": -1.7, "HSE06-D3(BJ)": -1.67, "rev-vdW-DF2": -1.35, "RPBE": -0.12, "ωB97M-V": -1.83}, "agreement": "The 4 methods with dispersion agree on the sign, and span 0.48 eV, or 28% of r²SCAN+rVV10's value. RPBE, without dispersion, has the same sign as r²SCAN+rVV10."}, {"quantity": "energy for the atom to leave with its ligands", "definition": "[the surface with 2 acac on its Zn atom and 2 H on its O atoms] → [the surface without its Zn atom and with 2 H in its place] + Zn(acac)₂", "eV": {"r²SCAN+rVV10": 3.21, "HSE06-D3(BJ)": 3.19, "rev-vdW-DF2": 2.6, "RPBE": 0.29, "ωB97M-V": 3.3}, "agreement": "The 4 methods with dispersion agree on the sign, and span 0.70 eV, or 22% of r²SCAN+rVV10's value. RPBE, without dispersion, has the same sign as r²SCAN+rVV10."}, {"quantity": "energy of the whole removal from this site", "definition": "[the starting surface] + 2 Hacac → [the surface without its Zn atom and with 2 H in its place] + Zn(acac)₂", "eV": {"r²SCAN+rVV10": -0.9, "HSE06-D3(BJ)": -0.82, "rev-vdW-DF2": -0.81, "RPBE": -0.91, "ωB97M-V": -1.04}, "agreement": "The 4 methods with dispersion agree on the sign, and span 0.23 eV, or 26% of r²SCAN+rVV10's value. RPBE, without dispersion, has the same sign as r²SCAN+rVV10."}, {"quantity": "energy of the whole removal from the bulk crystal", "definition": "[one Zn atom's share of the bulk crystal] + 2 Hacac → Zn(acac)₂ + H₂O", "eV": {"r²SCAN+rVV10": 0.34, "HSE06-D3(BJ)": 0.34, "rev-vdW-DF2": 0.29, "RPBE": -0.16, "ωB97M-V": 0.22}, "agreement": "The 4 methods with dispersion agree on the sign, and span 0.12 eV, or 35% of r²SCAN+rVV10's value. RPBE, without dispersion, has the opposite sign to r²SCAN+rVV10."}], "notes": ["In the search for the surface with 2 acac on its Zn atom and 2 H on its O atoms, the learned potential met a form 0.74 eV below its own lowest, in which a ligand was no longer bonded to the reacting atom, and which DFT didn't calculate. That form was passed over, so the state may be metastable.", "With 2 acac, the Zn atom has moved 4.4 Å from its site, and is already partly removed."], "states": {"about": "All of these are r²SCAN+rVV10's, unless a key names another method. An atom's number is its place in the cell, and a bonded neighbour is any atom within about 1.3 times the sum of the covalent radii. A slab's gap and edges are those of the whole thin slab at its k-points, surface states and underside included, so they aren't the material's own. Where a molecule has no bound empty level, its LUMO is a state of its box. The dipole is the whole cell's, and is positive where its positive end is on top. Numbers differ from state to state. Positions are those of the reacting atom, its ligands and their bonded neighbours, or of the atoms around a vacancy, with the vacuum along +z.", "each": [{"state": "the starting surface", "formula": "Zn₆₄O₆₄", "bonded_neighbours_Å": {"Zn115": "O123 1.84, O107 1.91, O110 1.91"}, "bonds_that_tie_it_to_the_surface_Å": {"Zn115": [1.84, 1.91, 1.91]}, "bader_charges_e": {"Zn115": 1.25}, "gap_eV": {"r²SCAN+rVV10": 1.26, "HSE06-D3(BJ)": 2.55}, "band_edges_from_the_vacuum_eV": {"r²SCAN+rVV10": {"highest_filled": -5.91, "lowest_empty": -4.65}, "HSE06-D3(BJ)": {"highest_filled": -6.72, "lowest_empty": -4.17}}, "dipole_e_Å": -0.02, "positions_Å": "O107 -3.77 9.94 14.35; O110 -5.47 7.20 14.35; Zn115 -3.92 8.13 14.97; O123 -2.39 7.18 15.32"}, {"state": "the surface with 1 acac on its Zn atom and 1 H on its O atoms", "formula": "Zn₆₄C₅H₈O₆₆", "other_starts_relaxed_by_dft_lie_higher_by_eV": [0.0, 0.04, 0.04], "bonded_neighbours_Å": {"Zn115": "O123 1.89, O110 1.97, O107 1.99, O135 2.10", "H143": "O126 0.96"}, "bonds_that_tie_it_to_the_surface_Å": {"Zn115": [1.89, 1.97, 1.99]}, "ligands'_bonds_to_metal_atoms_Å": ["acac: O129–Zn118 2.00, O135–Zn115 2.10, O135–Zn118 2.18"], "rise_from_its_starting_place_Å": 0.34, "bader_charges_e": {"Zn115": 1.31, "O129": -1.25, "O135": -1.25, "sum over the ligands": -0.71}, "gap_eV": {"r²SCAN+rVV10": 1.28, "HSE06-D3(BJ)": 2.58}, "dipole_e_Å": 0.49}, {"state": "the surface with 2 acac on its Zn atom and 2 H on its O atoms", "formula": "Zn₆₄C₁₀H₁₆O₆₈", "other_starts_relaxed_by_dft_lie_higher_by_eV": [0.02, 0.43, 0.51, 0.59], "bonded_neighbours_Å": {"Zn115": "O126 1.93, O131 1.95, O151 1.95, O145 2.10, O137 2.28", "H129": "O123 0.96", "H130": "O110 0.98"}, "bonds_that_tie_it_to_the_surface_Å": {"Zn115": [1.93]}, "ligands'_bonds_to_metal_atoms_Å": ["acac: O131–Zn115 1.95, O137–Zn115 2.28, O137–Zn118 2.05", "acac: O145–Zn113 2.09, O145–Zn115 2.10, O151–Zn115 1.95"], "rise_from_its_starting_place_Å": 2.15, "bader_charges_e": {"Zn115": 1.4, "O131": -1.23, "O137": -1.25, "O145": -1.25, "O151": -1.23, "sum over the ligands": -1.36}, "gap_eV": {"r²SCAN+rVV10": 1.31, "HSE06-D3(BJ)": 2.61}, "band_edges_from_the_vacuum_eV": {"r²SCAN+rVV10": {"highest_filled": -4.81, "lowest_empty": -3.51}, "HSE06-D3(BJ)": {"highest_filled": -5.64, "lowest_empty": -3.03}}, "dipole_e_Å": 0.81, "positions_Å": "O110 -5.43 7.28 14.36; Zn113 -1.30 2.68 15.26; Zn115 -3.90 4.25 17.12; Zn117 -7.38 2.72 15.26; Zn118 -5.78 5.54 15.21; O123 -2.17 7.03 15.36; O126 -4.14 4.50 15.22; H129 -2.83 7.40 15.95; H130 -4.75 7.92 14.67; O131 -4.76 2.65 17.85; C132 -5.94 2.26 17.78; C133 -6.21 0.82 18.10; C134 -7.10 3.10 17.57; C135 -7.06 4.51 17.52; C136 -8.28 5.30 17.83; O137 -5.99 5.16 17.22; H138 -6.94 0.38 17.41; H139 -6.60 0.73 19.11; H140 -5.27 0.26 18.03; H141 -8.05 2.66 17.87; H142 -9.19 4.71 17.71; H143 -8.33 6.18 17.18; H144 -8.20 5.64 18.87; O145 -1.97 3.41 17.10; C146 -1.02 3.89 17.84; C147 0.11 2.96 18.14; C148 -1.00 5.19 18.34; C149 -2.04 6.14 18.28; C150 -1.74 7.55 18.68; O151 -3.23 5.90 17.91; H152 -0.29 2.12 18.72; H153 0.90 3.45 18.71; H154 0.51 2.53 17.22; H155 -0.10 5.49 18.86; H156 -1.43 8.10 17.78; H157 -0.94 7.61 19.41; H158 -2.64 8.03 19.07"}, {"state": "Hacac", "formula": "C₅H₈O₂", "bonded_neighbours_Å": {"H1": "O8 1.03"}, "bader_charges_e": {"H1": 0.65, "O8": -1.2}}, {"state": "the surface without its Zn atom and with 2 H in its place", "formula": "Zn₆₃H₂O₆₄", "other_starts_relaxed_by_dft_lie_higher_by_eV": [0.09, 0.2], "bonded_neighbours_Å": {"H128": "O122 0.96", "H129": "O110 0.98", "O107": "Zn115 1.88, Zn104 1.93, Zn83 1.93", "O110": "H129 0.98, Zn117 1.96, Zn103 2.04, Zn86 2.06", "O122": "H128 0.96, Zn102 1.93, Zn99 1.94"}, "gap_eV": {"r²SCAN+rVV10": 1.29, "HSE06-D3(BJ)": 2.58}, "dipole_e_Å": 0.09, "positions_Å": "O107 -3.80 9.80 14.37; O110 -5.43 7.28 14.33; O122 -2.07 6.98 15.39; H128 -2.56 7.30 16.15; H129 -4.73 7.89 14.66"}, {"state": "Zn(acac)₂", "formula": "ZnC₁₀H₁₄O₄", "bonded_neighbours_Å": {"Zn1": "O16 1.93, O8 1.93, O22 1.93, O2 1.93"}, "bader_charges_e": {"Zn1": 1.39, "O2": -1.23, "O8": -1.23, "O16": -1.23, "O22": -1.23}, "homo_lumo_gap_eV": {"r²SCAN+rVV10": 3.7, "HSE06-D3(BJ)": 4.59}, "positions_Å": "Zn1 9.70 10.37 11.34; O2 8.14 11.07 12.24; C3 8.20 11.60 13.40; C4 6.89 12.09 13.95; C5 9.37 11.75 14.17; C6 10.66 11.35 13.80; C7 11.80 11.60 14.76; O8 10.99 10.79 12.71; H9 6.99 12.54 14.93; H10 6.20 11.25 13.99; H11 6.47 12.81 13.25; H12 9.25 12.23 15.13; H13 11.48 12.09 15.67; H14 12.55 12.22 14.26; H15 12.27 10.65 15.00; O16 9.61 8.52 10.81; C17 9.77 8.15 9.61; C18 9.66 6.67 9.37; C19 10.02 8.99 8.52; C20 10.15 10.39 8.56; C21 10.43 11.14 7.29; O22 10.05 11.12 9.60; H23 9.80 6.39 8.33; H24 8.68 6.33 9.71; H25 10.41 6.16 9.99; H26 10.13 8.52 7.55; H27 11.36 11.70 7.40; H28 9.64 11.87 7.12; H29 10.50 10.48 6.42"}, {"state": "H₂O", "formula": "H₂O", "bonded_neighbours_Å": {"H1": "O2 0.96"}, "bader_charges_e": {"H1": 0.57, "O2": -1.14}}]}, "notes_on_the_results": {"doubts": ["In the surface with 2 acac on its Zn atom and 2 H on its O atoms the ligands come within 2.7 Å of their periodic images, so its energy is that of a crowded layer."]}, "run_times": ["r²SCAN+rVV10 relaxation in our DFT code, with the learned potential PET-MAD choosing the steps, 17 runs (128 to 158 atoms): 30 to 539 s each on 16 vCPUs (AMD EPYC, Intel Xeon).", "r²SCAN+rVV10 single point in our DFT code, with a search for lower electronic states, 17 runs (128 to 158 atoms): 63 to 212 s each on 16 vCPUs (AMD EPYC, Intel Xeon).", "search for low forms with the learned potential PET-MAD and D3(BJ), 6 runs (129 to 158 atoms): 1,166 to 3,714 s each on 16 vCPUs (AMD EPYC, Intel Xeon).", "search for low forms with the learned potential PET-MAD and D3(BJ), 3 runs (128 to 129 atoms): 1,437 to 2,413 s each on 32 vCPUs (AMD EPYC).", "rev-vdW-DF2 single point in our DFT code, with a search for lower electronic states, 5 runs (128 to 158 atoms): 40 to 154 s each on 16 vCPUs (AMD EPYC, AMD EPYC 9755).", "RPBE single point in our DFT code, with a search for lower electronic states, 5 runs (128 to 158 atoms): 31 to 46 s each on 16 vCPUs (AMD EPYC).", "HSE06-D3(BJ) single point in our DFT code, with a search for lower electronic states, 3 runs (128 to 143 atoms): 13 to 24 s each on one H200.", "ωB97M-V single point in our DFT code, with a search for lower electronic states (128 atoms): 30 s on one H100.", "ωB97M-V single point in our DFT code, with a search for lower electronic states, 3 runs (129 to 143 atoms): 30 to 35 s each on one H200.", "HSE06-D3(BJ) single point in our DFT code, with a search for lower electronic states (158 atoms): 479 s on 16 vCPUs (Intel Xeon).", "ωB97M-V single point in our DFT code, with a search for lower electronic states (158 atoms): 1,265 s on 16 vCPUs (AMD EPYC).", "search for a molecule's low forms with the learned potential OrbMol-v2, 3 runs (3 to 29 atoms): 8 to 490 s each on 8 vCPUs (AMD EPYC).", "r²SCAN+rVV10 relaxation of a molecule in our DFT code, with the learned potential OrbMol-v2 choosing the steps, 3 runs (3 to 29 atoms): 14 to 203 s each on 16 vCPUs (AMD EPYC).", "r²SCAN+rVV10 single point of a molecule in our DFT code, with a search for lower electronic states, 2 runs (3 to 15 atoms): 32 to 48 s each on 8 vCPUs (AMD EPYC).", "rev-vdW-DF2 single point of a molecule in our DFT code, with a search for lower electronic states, 2 runs (3 to 15 atoms): 18 to 30 s each on 8 vCPUs (AMD EPYC).", "RPBE single point of a molecule in our DFT code, with a search for lower electronic states, 2 runs (3 to 15 atoms): 11 to 18 s each on 8 vCPUs (AMD EPYC).", "HSE06-D3(BJ) single point of a molecule in our DFT code, with a search for lower electronic states, 2 runs (15 to 29 atoms): 13 s each on one H200.", "ωB97M-V single point of a molecule in our DFT code, with a search for lower electronic states, 2 runs (15 to 29 atoms): 21 to 28 s each on one H200.", "HSE06-D3(BJ) single point in our DFT code, with a search for lower electronic states (129 atoms): 26 s on one H100.", "r²SCAN+rVV10 single point of a molecule in our DFT code, with a search for lower electronic states (29 atoms): 42 s on 16 vCPUs (AMD EPYC).", "rev-vdW-DF2 single point of a molecule in our DFT code, with a search for lower electronic states (29 atoms): 34 s on 16 vCPUs (AMD EPYC).", "RPBE single point of a molecule in our DFT code, with a search for lower electronic states (29 atoms): 17 s on 16 vCPUs (AMD EPYC).", "HSE06-D3(BJ) single point of a molecule in our DFT code, with a search for lower electronic states (3 atoms): 20 s on 8 vCPUs (AMD EPYC).", "ωB97M-V single point of a molecule in our DFT code, with a search for lower electronic states (3 atoms): 66 s on 8 vCPUs (AMD EPYC).", "r²SCAN+rVV10 single point of the bulk crystal in our DFT code, with a search for lower electronic states (4 atoms): 4 s on 16 vCPUs (AMD EPYC).", "rev-vdW-DF2 single point of the bulk crystal in our DFT code, with a search for lower electronic states (4 atoms): 4 s on 16 vCPUs (AMD EPYC).", "RPBE single point of the bulk crystal in our DFT code, with a search for lower electronic states (4 atoms): 4 s on 16 vCPUs (AMD EPYC).", "HSE06-D3(BJ) single point of the bulk crystal in our DFT code, with a search for lower electronic states (4 atoms): 14 s on one H200.", "ωB97M-V single point of the bulk crystal in our DFT code, with a search for lower electronic states (4 atoms): 14 s on one H100."]}